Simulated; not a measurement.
{"formula": "Cu2MgSnTe4", "space_group": "I-4", "property": "point defect", "of": {"defect": "Cu vacancy", "site": ["Cu", "2c", 0, 0.5, 0.25]}, "method": {"name": "DD-RSH-CAM supercell at one k-point, with the atoms held where r²SCAN+rVV10 left them after a search in PBEsol, and corrected for its size", "program": "VASP 6.6.1, with our DFT code for the band gap and the permittivities, and pydefect 0.10.1 for the correction"}, "notes": ["Those differ slightly, which adds to the error of any difference between the runs, and can by itself fail a check.", "A shallow level's depth isn't the hybrid's own, since the model takes its mass and permittivity from the study in r²SCAN.", "The remaining notes are on the crystal's structure and ground state.", "The ground state's two gaps alone don't show whether spin–orbit coupling has inverted the bands.", "r²SCAN+rVV10 puts Cu's and Ag's filled d levels too high, so such a compound's gap is typically 0.6 to 1.1 eV too narrow, and can close.", "With spin–orbit coupling a gap in r²SCAN+rVV10 is usually too narrow, unless the bands are inverted, so it needn't be nearer the real one than the gap without."], "caution": "Some of these results are doubtful; see the notes after them.", "structure": {"cell": {"a": 6.178, "c": 12.358}, "sites": [["Cu", "2a", 0, 0, 0], ["Cu", "2c", 0, 0.5, 0.25], ["Mg", "2b", 0, 0, 0.5], ["Sn", "2d", 0, 0.5, 0.75], ["Te", "8g", 0.2196, 0.2509, 0.1233]], "relaxed_in": "r²SCAN+rVV10", "starting_structure": "a calculated one from the Open Quantum Materials Database"}, "values": {"host_band_gap_eV": 0.9, "stable_charges": [0, -1], "transition_levels": [{"charges": "0/-1", "above_valence_band_eV": 0.05, "below_conduction_band_eV": 0.85, "kind": "shallow acceptor"}]}, "ground_state": {"method": "r²SCAN+rVV10", "program": "our DFT code", "energy_above_hull_meV_per_atom": 30, "magnetic_order": "none"}, "notes_on_the_results": {"notes": ["Charges from +1 to −1 were calculated, in a supercell of 48 atoms whose images lie 11.6 Å apart. There, at one mean-value k-point, away from Γ, VASP relaxed seven defect structures with PBEsol, and then, with r²SCAN+rVV10, the best at each charge that the defect held. A relaxation stops, often at its first step in the second functional, once it is predicted to gain under 4 meV more in the first or 8 meV in the second, and that gain is counted. One that runs out of steps may have up to 50 meV left. The size correction (after Kumagai and Oba) uses a static permittivity of 11.8 to 12.0 by axis, from our DFT code's perturbation theory with r²SCAN. That functional gives this crystal a direct gap of only 0.30 eV, so the permittivity is a rough one, from a coarse k-mesh that avoids the points of high symmetry. Of two sites it is on the one that is lowest at a charge of −1, by 0.02 eV in PBEsol. Its other charges were started only there, and on another site its levels may differ.", "VASP then ran DD-RSH-CAM on two of the defect's structures and on the perfect cell, with the atoms held. Those are the states that were stable in r²SCAN or might become so, and the hybrid hasn't tested any other charge. The valence-band top is the perfect cell's highest level, moved by r²SCAN's step from its k-point to the true top, and the gap of 0.9 eV is DD-RSH-CAM's by our DFT code. These values leave out spin–orbit coupling, which narrows the ground state's gap by 0.15 eV. DD-RSH-CAM's share of exact exchange falls from 100% at short range to 8% at long range, which is the inverse of the crystal's electronic permittivity, and is half way between at 0.4 Å. In our tests DD-RSH-CAM gives Cu₂O its measured gap, but makes those of CuCl, CuBr and CuI 0.5 to 0.8 eV too wide.", "As the Fermi level rises through the gap, the defect's charge goes from 0 to −1. (0/−1) is shallow: no deeper state of its hole was found, and a hydrogen-like model with a calculated band mass of 0.49 free-electron masses binds it by roughly 0.047 eV. No positive state was found to be stable in the gap.", "Counting from the valence-band top, the study from r²SCAN+rVV10's energies, in HSE06's gap of 0.7 eV, has (0/−1) shallow, about 0.047 eV from the valence-band top by a hydrogen-like model.", "At a charge of −1, its 4 nearest Te (at first 2.58 Å away) move about 0.1 Å inwards.", "In DD-RSH-CAM some of the charge is in a band at a charge of 0, so that state is left out.", "These further numbers aren't settled. A state at a charge of 0 isn't counted, since some of the charge is in a band. If it is counted, then by DD-RSH-CAM's own states, at 0 and −1, (0/−1) lies 0.04 eV inside the valence band. The energy of so spread a hole depends on the cell. At its one k-point, the perfect crystal's highest filled level lies 0.30 eV below the valence-band top, and the hole gains up to 0.13 eV by exchange with itself."], "on_the_method": {"known_error": "This sort of defect wasn't checked systematically, but donors' levels deeper than 0.1 eV were 0.4 eV from measured ones on average, and anion vacancies' 0.2 eV."}}, "run_times": {"this_property": ["Our DFT code, r²SCAN DFPT permittivity and Born charges with their ground state (8 atoms, 144 k-points, 10×10×10 k-mesh for the density and further k-points of its own for the field's response): 2.4 min on 16 vCPUs (AMD EPYC).", "Our DFT code, RPA@r²SCAN dielectric matrix at one q-point with its ground state (8 atoms, 4 k-points, 984 empty bands, 150 eV screening cutoff): 47 s on 16 vCPUs (Intel Xeon).", "Our DFT code, DD-RSH-CAM single point, 2 runs (8 atoms, 75 k-points): 83 to 96 s each on 16 vCPUs (Intel Xeon).", "Our DFT code, DD-RSH-CAM's screened stand-in single point with band energies, 2 runs (8 atoms, 75 k-points): 2.1 min (bands at 2 k-points) and 3.5 min (bands at 3 k-points) on 16 vCPUs (Intel Xeon).", "Our DFT code, r²SCAN single point, 2 runs (8 atoms): 8 s (36 k-points) and 13 s (144 k-points) on 4 vCPUs (AMD EPYC).", "Our DFT code, r²SCAN single point with band energies, 3 runs (8 atoms, 5×5×5 k-mesh): from 11 s (bands at 3 k-points) to 29 s (bands at 80 k-points) on 4 vCPUs (AMD EPYC), summing to 53 s.", "Our DFT code, HSE06 single point with band energies, 2 runs (8 atoms, 75 k-points): 70 s (bands at 3 k-points) and 91 s (bands at 2 k-points) on 16 vCPUs.", "Our DFT code, HSE06 single point (8 atoms, 75 k-points): 54 s on 16 vCPUs (Intel Xeon).", "Our DFT code, r²SCAN single point with band energies (8 atoms, 75 k-points, bands at 4 k-points): 14 s on 4 vCPUs (Intel Xeon).", "Our DFT code, r²SCAN DFPT permittivity and Born charges with their ground state (8 atoms, 32 k-points): 14 min on 4 vCPUs (Intel Xeon).", "Our DFT code, r²SCAN DFPT Γ-point phonons with their ground state (8 atoms, 32 k-points): 14 min on 16 vCPUs (Intel Xeon).", "pydefect, finite-size charge corrections, 7 runs: 2 to 3 s each on 4 vCPUs, summing to 15 s.", "Its runs, timed or not, include those on the perfect crystal, and the semilocal search for the defect's structures."]}}